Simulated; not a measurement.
{"formula": "Cr3SeI4Cl3", "space_group": "P3m1", "property": "electric field gradients and quadrupole couplings", "method": {"name": "r²SCAN+U+rVV10 (U = 1 eV on Cr)", "program": "dft", "known_error": "In our tests on 74 crystals, none a known magnet or with a U, 83 quadrupole couplings lay typically 10% from the measured ones, but small ones can be far off, and in four salts with nearly degenerate d orbitals Fe's Mössbauer splittings were mostly 1.6 to 3 times too large."}, "notes": ["The gradients are for atoms at rest. Vzz is the tensor's principal value of largest size. A coupling is the size of eQVzz/h, for the isotope's tabulated quadrupole moment Q (Stone, IAEA, INDC(NDS)-0833, 2021). A site's number counts its element's sites in the structure's order.", "Spin–orbit coupling is left out, which can move the gradients at and beside I. In our tests it moved some heavy elements' by next to nothing, and Bi's in Bi₂Se₃ by over half.", "The gradients are those of the magnetic state, whose order, uneven filling of the orbitals or slight distortion can give a site a gradient or an asymmetry that the structure's symmetry forbids. Where it makes a site's atoms differ, the largest is given. An NQR line leaves out the hyperfine field of that order, which would split it.", "The remaining notes are on the crystal's structure and ground state.", "In our tests on five chlorides and bromides, the gap in r²SCAN with a U was up to 1.5 eV too narrow.", "With spin–orbit coupling a gap in r²SCAN+U+rVV10 is usually too narrow, so it needn't be nearer the real one than the gap without.", "r²SCAN+U+rVV10 can choose the wrong magnetic order, or give one to a crystal that really has none."], "values": {"sites": {"Cr": {"Vzz_1e21_V_per_m2": -0.62, "asymmetry": 0.3, "isotope": "53Cr", "quadrupole_coupling_size_MHz": 2.24, "highest_NQR_line_MHz": 1.13}, "Se": {"Vzz_1e21_V_per_m2": -6.73, "asymmetry": 0.0}, "I1": {"Vzz_1e21_V_per_m2": -5.85, "asymmetry": 0.0, "isotope": "127I", "quadrupole_coupling_size_MHz": 97.3, "highest_NQR_line_MHz": 29.2}, "I2": {"Vzz_1e21_V_per_m2": -48.8, "asymmetry": 0.35, "isotope": "127I", "quadrupole_coupling_size_MHz": 812, "highest_NQR_line_MHz": 238}, "Cl": {"Vzz_1e21_V_per_m2": -13.3, "asymmetry": 0.25, "Vzz_axis": "at 89° to its shortest bond (to Cr)", "isotope": "35Cl", "quadrupole_coupling_size_MHz": 26.2, "highest_NQR_line_MHz": 13.2}}}, "structure": {"cell": {"a": 7.551, "c": 6.35}, "sites": [["Cr", "3d", 0.1547, 0.8453, 0], ["Se", "1a", 0, 0, 0.2299], ["I", "1b", "1/3", "2/3", 0.7484], ["I", "3d", 0.5012, 0.4988, 0.2384], ["Cl", "3d", 0.8506, 0.1494, 0.7917]], "relaxed_in": "r²SCAN+U+rVV10 (U = 1 eV on Cr)", "starting_structure": "a calculated one, made by putting other elements into a structure from the Materials Project or the Crystallography Open Database and relaxing it with the learned potential PET-OMat"}, "ground_state": {"method": "r²SCAN+U+rVV10", "program": "dft", "energy_above_hull_meV_per_atom": 41, "magnetic_order": "ferromagnetic"}, "notes_on_the_results": {"notes": ["By Löwdin's projections, Cl's p orbital along the axis of Vzz holds 1.95 electrons, and the two across it 1.76 each on average. These counts move charge from anions to cations, so they compare only between sites with like neighbours, and to about 0.03 electron. In our tests an imbalance of under 0.2 electron followed the gradient poorly."]}, "run_times": {"this_property": ["r²SCAN+U+rVV10 single point with electric field gradients (11 atoms, 150 k-points, spin-polarised): 22 s on 16 vCPUs (AMD EPYC).", "r²SCAN+U+rVV10 single point (11 atoms, 150 k-points, spin-polarised): 47 s on 16 vCPUs (AMD EPYC).", "Together these used 18 vCPU-minutes."]}}